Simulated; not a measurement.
{"material": "amorphous Sb₁₃Te₄₉S₃₈", "nominal_atomic_percent": {"S": 38.0, "Sb": 13.0, "Te": 49.0}, "how_its_cells_were_made": "A learned potential (a NEP) cooled 6 melts of about 100 atoms (starting temperature 1200 K) at 0.7 K/ps, under 0.3 GPa, and another, PET-MAD, annealed them. VASP, in r²SCAN+rVV10 without spin, then relaxed each glass's atoms and volume at 0 K. The melts were cooled under a load, which was chosen to bring six trial glasses near their measured densities. So fast a quench leaves more disorder than a real glass has, and the composition may really crystallise or unmix.", "cell": "Number 1 of 6. One cell's values scatter about the glass's.", "atoms_in_the_cell": {"S": 37, "Sb": 12, "Te": 48}, "structure": {"method": "A learned potential's quench, last relaxed in r²SCAN+rVV10 by our DFT code.", "cubic_cell_side_angstrom": 14.53, "positions_angstrom": {"S": [[0.3, 13.54, 7.54], [6.36, 11.52, 13.55], [9.14, 9.98, 11.34], [6.56, 11.33, 8.19], [1.86, 4.14, 13.56], [2.94, 12.24, 8.52], [11.38, 12.38, 6.76], [10.32, 6.44, 10.74], [8.28, 3.14, 2.43], [7.98, 2.51, 13.75], [5.78, 1.69, 5.57], [11.49, 7.44, 12.09], [1.65, 3.15, 6.57], [13.51, 12.41, 4.47], [10.34, 7.61, 13.81], [13.52, 4.65, 8.11], [5.09, 3.08, 11.52], [3.14, 13.68, 1.35], [3.47, 6.52, 4.89], [8.8, 8.22, 2.18], [12.34, 6.6, 5.49], [8.48, 5.61, 7.97], [8.09, 13.62, 5.78], [10.48, 8.5, 3.19], [14.42, 4.65, 13.58], [7.31, 5.71, 12.08], [11.37, 12.68, 10.27], [9.86, 8.94, 7.97], [5.29, 4.83, 0.44], [5.45, 8.55, 11.95], [8.49, 1.93, 7.88], [4.34, 9.6, 6.19], [10.85, 0.36, 4.08], [12.84, 3.21, 4.53], [2.44, 11.88, 4.41], [8.06, 10.15, 5.05], [10.9, 6.06, 0.5]], "Sb": [[4.47, 10.22, 8.57], [8.27, 1.56, 5.42], [5.99, 11.39, 5.73], [9.97, 12.64, 4.44], [14.36, 4.88, 5.8], [7.77, 4.65, 0.47], [4.92, 5.38, 12.53], [8.54, 8.11, 9.85], [7.06, 9.13, 13.61], [0.56, 11.43, 6.06], [7.54, 3.22, 11.42], [11.91, 6.59, 7.88]], "Te": [[9.35, 4.76, 3.91], [10.99, 3.02, 12.56], [0.35, 11.22, 11.11], [4.73, 11.57, 11.72], [7.27, 6.56, 3.39], [11.35, 0.25, 13.0], [1.4, 8.57, 11.1], [9.79, 12.9, 8.44], [7.53, 14.45, 10.97], [4.93, 14.28, 12.0], [13.84, 8.64, 8.4], [0.81, 7.9, 0.59], [13.01, 14.47, 6.34], [1.98, 5.58, 3.32], [1.4, 7.46, 6.87], [14.36, 8.65, 4.4], [3.04, 8.56, 13.35], [11.59, 10.39, 11.07], [13.31, 9.81, 0.19], [13.26, 3.7, 2.23], [0.48, 11.74, 13.82], [8.27, 8.07, 6.25], [4.27, 1.46, 8.75], [1.79, 1.78, 9.87], [3.38, 3.09, 3.01], [5.38, 8.34, 1.46], [3.82, 13.9, 7.0], [2.33, 1.88, 14.48], [1.67, 1.64, 4.76], [1.84, 9.51, 2.68], [12.37, 7.09, 2.15], [12.27, 1.13, 8.78], [8.88, 13.29, 13.15], [6.4, 4.5, 8.08], [5.09, 4.11, 5.39], [4.79, 6.6, 9.13], [1.13, 13.31, 2.82], [2.27, 5.62, 8.99], [13.96, 1.22, 1.07], [6.96, 14.35, 1.2], [4.79, 0.09, 2.96], [1.64, 0.26, 12.17], [5.15, 10.85, 2.57], [11.05, 12.31, 1.19], [13.37, 3.77, 11.5], [10.6, 3.14, 7.93], [11.09, 0.49, 1.42], [7.76, 11.8, 2.02]]}}, "density": {"method": "The volume that VASP's r²SCAN+rVV10 gave after the learned potential's quench.", "known_error": "It was about 4% under the measured density in 32 chalcogenide glasses and films.", "g_per_cm3": 4.75}, "thermal_conductivity": {"method": "Calculated by the harmonic theory of Allen and Feldman, in r²SCAN+rVV10 without spin, by our plane-wave PAW DFT code. That relaxed the cell's atoms again at its volume, to 0.003 eV/Å, and found its force constants by perturbation theory, at 300 eV and Γ. They were interpolated to 4×4×4 wavevectors. The long-ranged forces of the Born charges are left out in this cell, where the filled and empty levels at that k-point, which may be a defect's, lie within 0.5 eV, and the levels there are smeared by 0.05 eV. A mode's diffusivity sums its couplings to the others by the heat flux, and we gave that sum's delta function a Gaussian's standard deviation of 0.37 meV, which is four spacings of the lower half of the modes. The modes have Bose–Einstein statistics, and the structure is frozen at every temperature. Anharmonicity, the long free paths of sound waves, any electrons' heat and a film's interfaces are left out.", "known_error": "It usually reads low, and it failed its check on changes. For about 35 chalcogenide glasses and films at room temperature, it gave a median of about 0.75 of the measured value, and 0.6 to 1.15 for eight in ten. Most bulk selenides read about 0.7, as did Ge₂Sb₂Te₅, the best-measured film, while one laboratory's films and two Te-rich glasses mostly read high. It followed the changes among bulk Ge–Ga–Se glasses, but among like tellurides it did worse than assuming none. Other temperatures are unchecked, and many such glasses soften or crystallise below 600 K.", "at_300_k_w_per_m_k": 0.132, "along_x_y_and_z_at_300_k_w_per_m_k": [0.129, 0.128, 0.139], "by_temperature_w_per_m_k": {"100 K": 0.122, "150 K": 0.128, "200 K": 0.13, "250 K": 0.131, "300 K": 0.132, "400 K": 0.133, "500 K": 0.133, "600 K": 0.133}}, "run_times": ["r²SCAN+rVV10 relaxation, perturbation theory and Allen–Feldman sums in our DFT code (97 atoms): 716 s on 16 vCPUs (AMD EPYC)."]}